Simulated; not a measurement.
{"formula": "BeSe", "space_group": "F-43m", "property": "relaxed structure and ground state", "method": {"name": "LAK", "program": "VASP 6.6.1", "in_general": "The crystal is relaxed with density functional theory in VASP, a plane-wave PAW code, using LAK, a meta-GGA functional, with spin. DFT starts from a learned potential's guess (PET-MAD or PET-OMat) where that lies near the starting structure, and from the starting structure too where the guess goes far. A few collinear magnetic orders are tried wherever a moment survives, and the relaxation keeps the starting symmetry unless such an order lowers it. All this is at 0 K, for perfectly ordered crystals, without zero-point energy, spin–orbit coupling, a Hubbard U or long-range dispersion forces. VASP gives the energies, forces and stresses, and our own optimiser moves the atoms and the cell, with the stress corrected for the finite cutoff."}, "values": {"volume_Å3_per_atom": 17.57, "density_g_per_cm3": 4.16, "formation_energy_eV_per_atom": -0.864, "band_gap_eV": 3.56, "least_direct_gap_eV": 5.45, "magnetic_order": "none"}, "structure": {"cell": {"a": 5.199}, "sites": [["Be", "4a", 0, 0, 0], ["Se", "4c", 0.25, 0.25, 0.25]], "relaxed_in": "LAK", "starting_structure": "a calculated one from the Materials Project", "before_relaxation": {"space_group": "F-43m", "cell": {"a": 5.168}, "sites": [["Be", "4a", 0, 0, 0], ["Se", "4c", 0.25, 0.25, 0.25]]}}, "notes_on_the_results": {"notes": ["Relaxed BeSe: space group F-43m, 2 atoms in the primitive cell, 17.57 Å³ per atom, 4.16 g/cm³", "Neighbours: Be has 4 Se at 2.25 Å [BeSe₄ tetrahedron]. Se has 4 Be at 2.25 Å. The shortest Be–Be distance is 3.68 Å.", "Formation energy: −0.864 eV per atom, from hcp Be (space group P6_3/mmc) and trigonal Se (space group P3_121).", "Magnetism: no moments survive from a start with parallel spins.", "Band gap (LAK): 3.56 eV, indirect, from Γ to X. The least direct gap is 5.45 eV, at Γ."]}, "run_times": {"this_calculation": ["VASP, LAK single point, 2 runs (2 atoms): 6 s (5×5×5 k-mesh, spin-polarised, light settings) and 6 s (8×8×8 k-mesh) on 4 vCPUs (AMD EPYC).", "The learned potential PET-OMat, finite-difference Hessian to precondition DFT's relaxation (2 atoms): 9 s on 4 vCPUs (AMD EPYC).", "VASP, LAK relaxation (2 atoms, 5×5×5 k-mesh, 2 steps): 8 s on 4 vCPUs (AMD EPYC).", "VASP, LAK single point with band energies (2 atoms, 6×6×6 k-mesh, bands at 79 k-points): 15 s on 4 vCPUs (AMD EPYC).", "Together these used 2.9 vCPU-minutes."]}}